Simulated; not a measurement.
{"formula": "Li2PbCeSe4", "space_group": "P2/m", "property": "band gap", "method": {"name": "HSE06, without phonons or spin–orbit coupling, but for the values that name the coupling", "program": "dft", "known_error": "In our three tests on gaps that end in an empty f level, HSE06 without spin–orbit coupling lay 0 to 1.1 eV above the measured optical gap."}, "notes": ["HSE06's band edges were sought on its k-mesh, at points where the ground state's bands lie at or near their edges, and where its own levels pointed to a narrower gap. So a place that symmetry doesn't fix is usually taken from those bands, and is only rough.", "The change that spin–orbit coupling makes to the gap is from HSE06 made self-consistent with it.", "Coordinates of k are in the reciprocal axes of the conventional cell.", "The remaining notes are on the crystal's structure and ground state.", "r²SCAN leaves the 4f electron of trivalent Ce at the Fermi level, which can make an insulator a metal. A partly filled 4f shell has several states in r²SCAN, and a calculation can end in one that is up to 0.1 eV per atom above the lowest.", "The ground state's two gaps alone don't show whether spin–orbit coupling has inverted the bands."], "caution": "The crystal's structure or ground state is in some doubt; see the notes after the results.", "values": {"band_gap_eV": 0.88, "gap_type": "indirect", "valence_top_at": "near k = (0, 0.11, 0.5)", "conduction_bottom_at": "zone-boundary point k = (0.5, 0.5, 0)", "least_direct_gap_eV": 1.01, "least_direct_gap_at": "zone-boundary point k = (0, 0.5, 0)", "band_gap_with_spin_orbit_eV": 0.78, "least_direct_gap_with_spin_orbit_eV": 0.87}, "structure": {"cell": {"a": 6.895, "b": 4.188, "c": 7.345, "beta": 110.41}, "sites": [["Li", "1a", 0, 0, 0], ["Li", "1f", 0, 0.5, 0.5], ["Pb", "1e", 0.5, 0.5, 0], ["Ce", "1g", 0.5, 0, 0.5], ["Se", "2m", 0.2414, 0, 0.7249], ["Se", "2n", 0.2437, 0.5, 0.2601]], "relaxed_in": "r²SCAN", "starting_structure": "a calculated one from the Alexandria database"}, "ground_state": {"method": "r²SCAN", "program": "dft", "energy_above_hull_meV_per_atom": 50, "band_gap_eV": 0.27, "band_gap_with_spin_orbit_eV": 0.14, "magnetic_order": "none"}, "notes_on_the_results": {"notes": ["The remaining notes are on the crystal's structure and ground state.", "Its Ce comes out tetravalent, with no moment, which is doubtful in a compound without N, O, F or Cl: in our tests Ce was trivalent in all 30 such compounds that had a gap and a measured structure, though most of their formulas ask for that. So the real crystal, if it exists, may have moments on Ce, and then a narrower gap or none, whatever the method's usual error."]}, "run_times": {"this_property": ["HSE06 single point with band energies, 2 runs (8 atoms, bands at 6 k-points): 1.8 min (48 k-points) and 2.7 min (80 k-points) on 16 vCPUs (Intel Xeon).", "HSE06 single point, 2 runs (8 atoms): 54 s (48 k-points) and 2.1 min (80 k-points) on 16 vCPUs (Intel Xeon).", "HSE06+SOC single point with band energies, 2 runs (8 atoms, 48 k-points): 12 min (bands at 2 k-points) and 18 min (bands at 5 k-points) on 16 vCPUs (Intel Xeon).", "Together these used 10 vCPU-hours."]}}